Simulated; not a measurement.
{"formula": "La3PdGa5O14", "space_group": "P321", "property": "second-order optical susceptibility", "method": {"name": "r²SCAN perturbation theory to third order, for the electrons at low frequency with the ions held", "program": "The DFT code, with our own scripts for the figures over directions", "known_error": "In our tests on 17 crystals with gaps over 1.5 eV in r²SCAN, a main entry was typically 15% from the one measured with infrared light and at worst 3 times it, in NaNO₂, and small entries were far rougher."}, "notes": ["The response has local fields but no excitons, and keeps r²SCAN's own gap, which is about 2.3 eV on its k-mesh, though a mesh can miss the band edges.", "d is half of χ⁽²⁾, in Voigt's notation with x along a and z along c. Symmetry, and Kleinman's at low frequency, gives the entries that aren't listed, and all change sign in the inverted crystal.", "A powder's d is Kurtz and Perry's root mean square over orientations, which ignores phase matching. The largest d is a size, without its sign.", "Miller's ratio is the powder's d over the cube of the mean linear susceptibility.", "The remaining notes are on the crystal's structure and ground state.", "In our tests on compounds of Rh, Ir, Pd, Pt or Au with oxygen or a halogen, the gap in r²SCAN was typically 30 to 50% narrower than HSE06's, which may itself be too wide."], "caution": "Some of these results are doubtful; see the notes after them.", "values": {"powder_d_pm_per_V": 2.53, "largest_d_with_pump_and_harmonic_polarised_alike_pm_per_V": 3.66, "light_polarised_for_that_d": "along a", "d_pm_per_V": {"d11": -3.66}, "refractive_indices_for_light_polarised": {"across c": 2.04, "along c": 2.104}, "miller_ratio_pm_per_V": 0.074}, "structure": {"cell": {"a": 8.23, "c": 5.162}, "sites": [["La", "3e", 0.4221, 0, 0], ["Pd", "1a", 0, 0, 0], ["Ga", "2d", "1/3", "2/3", 0.4696], ["Ga", "3f", 0.7586, 0, 0.5], ["O", "2d", "1/3", "2/3", 0.8193], ["O", "6g", 0.0814, 0.2206, 0.7615], ["O", "6g", 0.1475, 0.6905, 0.305]], "relaxed_in": "r²SCAN", "starting_structure": "a guess, made by putting other elements into another crystal's structure, and relaxing or resizing it with learned potentials"}, "ground_state": {"method": "r²SCAN", "program": "dft", "energy_above_hull_meV_per_atom": 0, "magnetic_order": "none"}, "notes_on_the_results": {"notes": ["A polar vibration, at 5i cm⁻¹, is too near zero to tell whether the crystal would distort."]}, "run_times": {"this_property": ["r²SCAN DFPT Raman tensors and χ⁽²⁾ with their ground state (23 atoms, 45 k-points, further k-points of its own for the field's response): 2.8 min on 16 vCPUs (Intel Xeon)."]}}